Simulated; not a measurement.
{"film": "amorphous In–Ga–Zn oxide (In:Ga:Zn = 3:1:2)", "defect": "one added H", "method": "Plane-wave PAW DFT in VASP 6.6.1, with the potentials In_d, Ga_d_GW, Zn, O and H, at 450 eV, in a periodic amorphous cell of about 72 metal atoms, made self-consistent at the one k-point (¼, ¼, ¼). Each run begins with a rough one in PBEsol, which in a charged cell gives a BRMIX warning, as it starts from neutral atoms. Every run is a single point at a structure that r²SCAN relaxed in our DFT code, in a cell that a learned potential had quenched. A defect's structure is a minimum from a search about one site. It needn't be the lowest there, nor its charge the stable one. The cell has one defect for about 100 O, and a uniform background cancels any charge. Its O are matched to the perfect film's by the least movement, which also names any vacant site, and a distance from the defect is from the nearest of that site and its H. r²SCAN and LAK are meta-GGAs, and HSE06 is a screened hybrid. A shift is a core electron's binding energy, as XPS sees it, less its element's mean in the perfect cell. An initial-state shift has no hole, and is that of the depth of r²SCAN's 1s level, for the metals too. A shift with the hole comes from the cost in total energy of taking an electron from one atom's O 1s, In 3d, Ga 2p or Zn 2p shell and out of the cell, while the valence electrons relax, without spin, and the atoms and the other core electrons are held. That cost less the 1s level's depth is set against its mean over eight O, or two atoms of that metal, drawn at random from the perfect cell, and the difference is added to the initial-state shift. A defect's cell is aligned with the perfect one on the levels of the half of the atoms that lie furthest from the defect. The atoms described are any hydroxyl's O, the nearest metal to any H on metal and, where electrons are trapped, the nearby metal or pair of metals whose spheres gain most s electrons in r²SCAN. Beside an H, those must also match the metals that hold the electrons in our DFT code. If that leaves no O or no metal, the most changed one is added, which is that within 4 Å whose 1s level the defect moves most, up or down. In, Ga and Zn count as bonded to O within 2.65, 2.35 and 2.5 Å, and to H within 2.45, 2.2 and 2.25, and H to O within 1.3.", "film's_making": "The film is modelled by 7 cubic, periodic and stoichiometric cells of 168 atoms, with no surface and no hydrogen of their own. A learned potential cooled each from a melt, at 10 K/ps from 1,900 to 700 K, at no pressure. 1 more of this film's cells was dropped for beginning to crystallise. r²SCAN relaxed the cells to zero pressure, though a cube keeps a shear stress of about 1 GPa, and aged them: it put a vacancy (neutral, and +2) or a proton at each O, or a hydride beside each metal atom, relaxed, undid that and relaxed again, and kept any form that was over 0.04 eV lower with no O–O or metal–metal bond. A wider search can still find lower ones. A sputtered or ALD film isn't made so, and its structure may differ.", "known_errors": "An initial-state shift can have the wrong sign beside a defect: in our first 450 or so defects, r²SCAN's hole added 0.4 to 1.0 eV at a hydroxyl, and took 0.3 to 1.0 eV from a metal with trapped electrons, 0.2 ± 0.1 from a hydride's metal and 0.1 ± 0.2 from an O beside a vacancy. Beside a charged defect that was alone, with no free carriers, the shifts would be roughly 0.2 eV higher for each positive charge and lower for each negative one, which can be 100% of them, and that isn't added. The few drawn atoms leave the zero of the shifts with a hole unsure by about 0.04 eV, or 8% of a shift of 0.5 eV. In five defects' cells, a cutoff of 600 eV or four k-points moved r²SCAN's shifts by at most 0.01 eV, or 2% of their mean size. Between gases, such shifts were within about 5% of those of PySCF with all electrons, though each metal had only two or three gases. No larger cell was tried, and no second code has repeated a film.", "lab_check": "Against hydroxyls' measured O 1s shifts in eight crystalline hydroxides and oxyhydroxides, r²SCAN's were 14% (0.16 eV) off on average, mostly too small, which passes our bar of 25%. LAK's and HSE06's were 12% off. In amorphous InGaZnO₄, ZnGa₂O₄ and ZnAl₂O₄, seven separations of O 1s from a metal's line, less the same in that metal's own oxide, were 92% (0.23 eV) off in r²SCAN, which misses that bar, though the sources themselves scatter by 0.1 to 0.3 eV. The shifts of metal–metal bonds in GaSe and InSe had the right sign and were 33% too small, but are too few for a test. No shift at a vacancy or a hydride was checked.", "series": "XPS shifts: added H atoms in amorphous In–Ga–Zn oxide (In:Ga:Zn = 3:1:2)", "cell": {"name": "cell 6, site 99", "atoms_with_no_defect": "In36 Ga12 Zn24 O96", "side_Å": 12.86, "film's_density_g/cm³": 6.19}, "charge": "−1", "hydrogen_is": "H on metal", "atoms_within_4_Å_of_the_defect_or_described_below,_by_their_numbers_in_this_cell,_xyz_in_Å": "H 168: 0.00 0.00 0.00; In 0: 0.80 -0.20 -1.53; O 157: 1.32 1.65 1.07; Zn 60: 2.14 -0.14 1.14; Zn 53: -0.75 1.63 1.66; Zn 51: -0.61 -1.77 1.62; O 136: -1.25 -0.89 -2.11; O 106: -2.17 1.60 -0.06; O 126: -0.55 -0.16 2.64; O 107: 1.34 -1.91 1.39; In 28: -2.70 -0.39 -0.59; O 99: -1.91 -2.23 0.25; O 110: 2.91 -0.13 -0.68; O 109: 1.11 -2.43 -1.55; In 30: -1.00 -3.02 -1.48; O 161: 1.24 0.85 -3.22; In 4: 1.14 3.40 -0.11; Ga 38: 2.05 -3.04 0.05; O 115: -0.38 3.51 1.31; O 85: -0.21 3.46 -1.77; Zn 56: -2.15 3.13 -1.19", "about_this_form": ["This form came from a search for H on metal, which usually isn't the lowest at this charge: in r²SCAN a hydroxyl beside a metal–metal bond is often lower."], "atoms": [{"line": "O 1s of atom 115", "is": "the most changed O within 4 Å", "neighbours_(and_how_many_O_each_metal_has)": "Zn at 1.94 Å (5 O), In at 2.00 Å (5 O), In at 2.08 Å (5 O)", "from_the_defect_Å": 3.76, "in_the_perfect_film": "Zn at 1.99 Å (5 O), In at 2.07 Å (5 O), In at 2.07 Å (5 O)", "moved_from_there_Å": 0.35, "initial-state_shift_in_r²SCAN_eV": -0.83, "of_which_the_change_from_the_perfect_film_eV": -0.67, "shift_with_the_hole_eV": {"r²SCAN": -0.82, "LAK": -0.85, "HSE06": -0.86}}, {"line": "In 3d of atom 0", "is": "the nearest metal to an H on metal", "neighbours": "O at 2.03, 2.24, 2.25 and 2.28 Å; H at 1.74 Å; nearest metal Zn at 2.99 Å", "from_the_defect_Å": 1.74, "in_the_perfect_film": "O at 2.04, 2.09, 2.16, 2.26 and 2.26 Å; nearest metal Zn at 2.90 Å", "moved_from_there_Å": 0.08, "initial-state_shift_in_r²SCAN_eV": 0.34, "of_which_the_change_from_the_perfect_film_eV": 0.02, "shift_with_the_hole_eV": {"r²SCAN": 0.11, "LAK": 0.12, "HSE06": 0.11}}], "other_atoms_within_4_Å": {"columns": "the atom (and its neighbours), its distance from the defect in Å, its initial-state shift in r²SCAN, and the change in that from the perfect film, in eV", "rows": ["O 157 (In2Zn2) 2.37 -0.76 -0.64", "Zn 60 (4 O) 2.43 -0.28 -0.20", "Zn 53 (5 O) 2.45 -0.48 -0.06", "Zn 51 (4 O) 2.48 0.10 -0.04", "O 136 (In3Zn) 2.60 -0.06 -0.35", "O 106 (InZn3) 2.69 -0.19 -0.14", "O 126 (In2Zn2) 2.70 -0.18 -0.09", "O 107 (GaZn3) 2.72 -0.08 -0.02", "In 28 (5 O) 2.79 0.13 -0.09", "O 99 (In2Zn2) 2.94 0.29 -0.09", "O 110 (In2Zn2) 3.00 0.01 -0.07", "O 109 (In2GaZn) 3.09 0.91 -0.09", "In 30 (5 O) 3.51 0.18 -0.07", "O 161 (In3) 3.55 -0.01 0.08", "In 4 (5 O) 3.59 -0.29 -0.25", "Ga 38 (5 O) 3.66 0.03 0.02", "O 85 (In3Zn) 3.89 -0.08 0.01", "Zn 56 (4 O) 3.98 0.41 -0.04"]}, "initial-state_shifts_in_r²SCAN_of_the_cell's_96_O": {"mean_change_from_the_perfect_film_of_the_11_within_4_Å_eV": -0.19, "greatest_eV": {"here": 0.91, "at_the_same_sites_in_the_perfect_film": 1.0}, "number_over_+0.8_eV": {"here": 2, "at_the_same_sites_in_the_perfect_film": 2}}, "rough_addition_to_the_shifts_beside_the_defect_if_it_were_alone,_with_no_background_or_free_carriers,_as_a_point_charge_in_the_film's_calculated_static_permittivity_eV": -0.19, "mean_seconds_for_one_hole_on_16_vCPUs,_with_the_last_two_starting_from_r²SCAN's_orbitals": {"the start in PBEsol": 207, "r²SCAN": 541, "LAK": 474, "HSE06": 2537}, "run_times": ["r²SCAN ground state, with core levels and field gradients, in VASP, 2 runs (168 to 169 atoms): 761 to 914 s each on 16 vCPUs (AMD EPYC, Intel Xeon).", "single points with a core hole in r²SCAN, then LAK, then HSE06, in VASP, 2 runs (169 atoms): 3,513 to 4,008 s each on 16 vCPUs (AMD EPYC).", "LAK ground state, with core levels and field gradients, in VASP (169 atoms): 525 s on 16 vCPUs (AMD EPYC).", "HSE06 ground state, with core levels and field gradients, in VASP (169 atoms): 2,963 s on 16 vCPUs (AMD EPYC)."]}